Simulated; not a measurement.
{"formula": "SiC", "space_group": "P6_3mc", "property": "point defect", "of": {"defect": "N on C's site"}, "method": {"name": "DD-RSH-CAM supercell at one k-point, with the atoms relaxed from where r²SCAN left them after a search in PBEsol, and corrected for its size, with r²SCAN's changes of energy in a larger supercell of 156 atoms", "program": "VASP 6.6.1, with our DFT code for the band gap and the permittivities, and pydefect 0.10.1 for the correction", "known_error": "Seventeen donors' levels were 0.19 eV from measured ones on average, but the six deeper than 0.1 eV were 0.4 off and the worst 1.7; those tests had no larger supercell and no relaxation in the hybrid."}, "notes": ["Charges from +1 to −1 were calculated, in a supercell of 64 atoms whose images lie 9.6 Å apart. There, at one mean-value k-point, away from Γ, VASP relaxed eight defect structures with PBEsol, and then, with r²SCAN, the best at each charge that the defect held. A relaxation stops, often at its first step in the second functional, once it is predicted to gain under 4 meV more in the first or 8 meV in the second, and that gain is counted. One that runs out of steps may have up to 50 meV left. The size correction (after Kumagai and Oba) uses a static permittivity of 9.6 to 10.7 by axis.", "A DX centre isn't ruled out, since the search has missed that deep state of charge −1 in other such donors. Only the nearest neighbours are listed, so longer bonds may be left out.", "A shallow level's depth isn't the hybrid's own, since the model takes its mass and permittivity from the study in r²SCAN.", "The remaining notes are on the crystal's structure and ground state.", "The gap in r²SCAN is typically 20 to 30% too narrow, by our tests."], "caution": "Some of these results are doubtful; see the notes after them.", "structure": {"cell": {"a": 3.075, "c": 5.048}, "sites": [["Si", "2b", "1/3", "2/3", 0], ["C", "2b", "1/3", "2/3", 0.3758]], "relaxed_in": "r²SCAN", "starting_structure": "a measured one from the Crystallography Open Database"}, "values": {"host_band_gap_eV": 3.44, "stable_charges": [1, 0], "further_charges_may_be_stable": true, "transition_levels": [{"charges": "+1/0", "above_valence_band_eV": 3.39, "below_conduction_band_eV": 0.05, "kind": "shallow donor"}]}, "measured": ["Measured on SiC (4H, P63mc): defect level below the conduction band 40 meV (single crystal, for N, donor, hexagonal site, Nd 1.9e17 cm-3, photoconductivity onset).", "Measured on SiC (4H, P63mc): defect level below the conduction band 50 meV (for N, donor).", "Measured on SiC (4H, P63mc): defect level below the conduction band 50 meV (for N, donor, hexagonal site).", "Measured on SiC (4H, P63mc): defect level below the conduction band 0.033 eV (single crystal, for N, donor, activation energy).", "Measured on SiC (6H, P63mc): defect level below the conduction band 100 meV (for N, donor, approximate).", "Measured on SiC (6H, P63mc): defect level below the conduction band 85 meV (for N, donor, shallowest level)."], "ground_state": {"method": "r²SCAN", "program": "our DFT code", "energy_above_hull_meV_per_atom": 0, "magnetic_order": "none"}, "notes_on_the_results": {"notes": ["VASP then relaxed the perfect cell and three of the defect's structures in DD-RSH-CAM, on the same lattice. The perfect cell's atoms hardly moved. The valence-band top is the perfect cell's highest level, moved by r²SCAN's step from its k-point to the true top, and the gap of 3.4 eV is DD-RSH-CAM's by our DFT code. DD-RSH-CAM's share of exact exchange falls from 100% at short range to 15% at long range, which is the inverse of the crystal's electronic permittivity, and is half way between at 0.3 Å.", "With r²SCAN, VASP also relaxed the states that are stable or nearly so in a larger supercell, of 156 atoms whose images lie 12.2 Å apart, and corrected them likewise. That changed their energies by +0.01 eV at +1. DD-RSH-CAM wasn't run in that cell, and its energies at those charges are given the same changes.", "As the Fermi level rises through the gap, the defect's charge goes from +1 to 0. (+1/0) is shallow: no deeper state of its electron was found, and a hydrogen-like model with a calculated band mass of 0.35 free-electron masses binds it by roughly 0.048 eV. No negative state was found to be stable in the gap (though the crossing (+1/−1) lies only 0.25 eV inside the conduction band).", "Counting from the valence-band top, the study from r²SCAN's energies, in HSE06's gap of 3.2 eV, has (+1/0) shallow, about 0.048 eV from the conduction-band bottom by a hydrogen-like model.", "At a charge of +1, it has 4 Si at 1.91 Å, where C had 4 Si at 1.89 Å.", "The defect's own relaxation in DD-RSH-CAM gained 0.00 eV at +1, 0.00 eV at 0 and 0.00 eV at −1.", "Another form of this crystal is 4 meV per atom lower, so this one may be unstable to a distortion that this supercell can't hold.", "The remaining notes are on the crystal's structure and ground state.", "Another structure of this formula is level with the crystal within the error of its estimate. The estimate rests on a stored DFT result in VASP's r²SCAN, shifted by a fit to the scale of our DFT code's r²SCAN. Only the shift depends on a structure that a learned potential relaxed."]}, "run_times": {"this_property": ["Our DFT code, r²SCAN DFPT permittivity and Born charges with their ground state (4 atoms, 320 k-points, 320-point k-mesh for the density and further k-points of its own for the field's response): 9 s on 4 vCPUs (AMD EPYC).", "Our DFT code, RPA@r²SCAN dielectric matrix at one q-point with its ground state (4 atoms, 18 k-points, 371 empty bands, 150 eV screening cutoff): 3 s on 4 vCPUs (AMD EPYC).", "Our DFT code, DD-RSH-CAM single point (4 atoms, 320 k-points): 5 s on 16 vCPUs (AMD EPYC).", "Our DFT code, DD-RSH-CAM's screened stand-in single point with band energies (4 atoms, 320 k-points, bands at 1 k-point): 9 s on 16 vCPUs (AMD EPYC).", "Our DFT code, r²SCAN single point (4 atoms, 320 k-points): 3 s on 4 vCPUs (AMD EPYC).", "Our DFT code, HSE06 single point with band energies (4 atoms, 320 k-points, bands at 1 k-point): 7 s on 16 vCPUs (AMD EPYC).", "Our DFT code, r²SCAN single point with band energies (4 atoms, 600 k-points, bands at 4 k-points): 3 s on 4 vCPUs (AMD EPYC).", "Our DFT code, r²SCAN DFPT Γ-point phonons, permittivity and Born charges with their ground state (4 atoms, 320 k-points, 320-point k-mesh for the density and further k-points of its own for the field's response): 12 s on 4 vCPUs (AMD EPYC).", "pydefect, finite-size charge corrections, 11 runs: 1 to 3 s each on 4 vCPUs (AMD EPYC), summing to 22 s.", "Its runs, timed or not, include those on the perfect crystal, and the semilocal search for the defect's structures."]}}